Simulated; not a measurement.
{"formula": "RbZnScCl6", "space_group": "P-31c", "property": "orbital make-up of the electronic states", "method": {"name": "r²SCAN+rVV10, with Löwdin's projections of the states", "program": "our DFT code", "known_error": "In our tests on 61 crystals, our DFT code and VASP agreed within 0.05 eV on a centre and 1 point on a share nine times in ten, but another choice of orbitals often changes a share by 10 to 60% of itself, and typically moves a centre by 0.1 eV, or by 0.3 for an early metal's d and 0.7 for a metal's p."}, "notes": ["Our DFT code projects the states on free atoms' orbitals, made orthogonal by Löwdin's method, and our own script averages over energy, so counts and shares are approximate.", "A shell's centre is the mean energy of the middle 80% of its filled states, over all its element's atoms, and its marks are the means around their 10% and 90% points. Its count includes its share of the bonds, so a formally empty shell has one too.", "In our tests against measurement (in arXiv:1505.05245 and arXiv:2007.11150), r²SCAN put the d states of Zn and Cd 1.6 to 3.2 eV too high.", "Energies are from the valence-band top, and states are counted down to −17 eV. A shell may have gaps between its marks, so its centre is a mean and needn't be a level. Weight in a distant band can pull a mark far out, and the centre too.", "The shares of the highest filled and the lowest empty state are means over any states that are degenerate with them. Those within 0.3 eV can differ, since a flatter band nearby can outweigh that state.", "The rest of the states lies in shells that aren't named, such as most elements' outer s, or in no orbital, as between the atoms. Most metals' empty p shells aren't projected on, so their neighbours' counts and shares take in part of that weight.", "The d shell of Sc is wide enough to take in part of the neighbours' states, so its weight in the filled states can be too high.", "These states are calculated without spin–orbit coupling, which would split Rb 4p.", "The remaining notes are on the crystal's structure and ground state.", "The gap of a halide in r²SCAN+rVV10 is typically 25 to 35% too narrow, by our tests."], "values": {"filled_shells": {"Rb 4p": {"electrons_per_atom": 6.0, "centre_eV": -8.29, "lower_mark_eV": -8.3, "upper_mark_eV": -8.2}, "Zn 3d": {"electrons_per_atom": 10.0, "centre_eV": -4.63, "lower_mark_eV": -4.8, "upper_mark_eV": -3.7}, "Sc 3d": {"electrons_per_atom": 1.5, "centre_eV": null, "lower_mark_eV": null, "upper_mark_eV": -0.8}, "Cl 3p": {"electrons_per_atom": 5.6, "centre_eV": -1.3, "lower_mark_eV": -2.9, "upper_mark_eV": -0.2}}, "shares_within_0.3_eV_of_the_valence_band_top_percent": {"Cl 3p": 94, "Zn 3d": 5, "the rest": 1}, "shares_within_0.3_eV_of_the_conduction_band_bottom_percent": {"Sc 3d": 81, "Cl 3p": 7, "the rest": 12}, "shares_of_the_highest_filled_state_percent": {"Cl 3p": 94, "Zn 3d": 5, "the rest": 1}, "shares_of_the_lowest_empty_state_percent": {"Sc 3d": 78, "Cl 3p": 5, "the rest": 18}}, "structure": {"cell": {"a": 6.407, "c": 14.458}, "sites": [["Rb", "2b", 0, 0, 0], ["Zn", "2c", "1/3", "2/3", 0.25], ["Sc", "2d", "2/3", "1/3", 0.25], ["Cl", "12i", 0.0037, 0.3722, 0.1519]], "relaxed_in": "r²SCAN+rVV10", "starting_structure": "a calculated one from the Alexandria database"}, "ground_state": {"method": "r²SCAN+rVV10", "program": "our DFT code", "energy_above_hull_meV_per_atom": 32, "magnetic_order": "none"}, "notes_on_the_results": {"notes": ["Part of Sc 3d lies far down, among the s bands, which pull its lower mark down to −11.1 eV, and can pull its centre too, which comes out at −2.47 eV, so neither is given as a value.", "The highest energy at which Rb 4p holds most of the states is −8.23 eV, and the next band begins 3.40 eV above that."]}, "run_times": {"this_property": ["Our DFT code, r²SCAN+rVV10 single point with density of states (18 atoms, 75 k-points, 400-point k-mesh for the density of states): 34 s on 16 vCPUs (Intel Xeon)."]}}